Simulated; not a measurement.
{"formula": "CsTe2O6", "space_group": "R-3m", "property": "lattice thermal conductivity", "of": {"temperature_K": 600}, "method": {"name": "the phonons' Boltzmann equation with three-phonon, four-phonon and isotope scattering, and wave-like tunnelling between branches, on forces from r²SCAN", "program": "The DFT code, phono3py 4.13 and FourPhonon 1.3, with our own scripts for the force constants", "known_error": "In our test of r²SCAN near 300 K on 7 crystals with such strongly damped phonons, it was typically a factor of 1.4 from the measured value, and mostly too low."}, "notes": ["The conductivity is a mean over directions, for the perfect lattice as it is at 0 K, whether or not that survives to this temperature.", "The force constants were fitted to the forces in 78 randomly displaced supercells, with Born charges found by perturbation theory with r²SCAN.", "The strongest bonds set the cubic forces' share, which says little of a loosely held atom.", "The carriers' medians are weighted by the heat that each mode carries, and that of the free path needn't be the product of the other two. These medians follow whichever modes still carry the heat, so more scattering can raise them.", "Branches are counted from the lowest at each wavevector.", "The phonons' mesh has 441 wavevectors, and a listed mode's share of the heat is that of all its equivalent wavevectors together. The modes nearest Γ also stand for the longer waves that the mesh misses, so their shares, and those of the lowest frequencies, depend on the mesh. The four-phonon rates are sampled at random, so the lifetime and share of a mode that is scattered mostly that way can be far off.", "Tunnelling between branches is in the conductivity, and is left out of the shares of the heat and of the medians.", "An element's sites are numbered in the order in which the structure lists them.", "Wavevectors q are in the reciprocal axes of the conventional cell.", "The values leave out spin–orbit coupling."], "caution": "Some of these results are doubtful; see the notes after them.", "structure": {"cell": {"a": 7.317, "c": 18.374}, "sites": [["Cs", "6c", 0, 0, 0.3772], ["Te", "3a", 0, 0, 0], ["Te", "9d", 0.5, 0, 0.5], ["O", "18h", 0.1299, 0.8701, 0.1851], ["O", "18h", 0.1363, 0.8637, 0.9348]], "relaxed_in": "r²SCAN", "starting_structure": "a measured one from the Crystallography Open Database"}, "values": {"conductivity_W_per_m_K": 1.5, "conductivity_by_axis_W_per_m_K": {"a": 1.5, "b": 1.5, "c": 1.5}, "isotopically_pure_conductivity_W_per_m_K": 1.5, "conductivity_in_100_nm_grains_W_per_m_K": 1.4, "conductivity_by_axis_within_one_100_nm_grain_W_per_m_K": {"a": 1.4, "b": 1.4, "c": 1.3}, "frequency_below_which_heat_is_carried_in_100_nm_grains_cm-1": {"50%": 81, "90%": 444}, "percent_of_heat_by_the_lowest_three_branches_in_100_nm_grains": 27, "lattice_thermal_diffusivity_mm2_per_s": 0.6, "isochoric_heat_capacity_MJ_per_m3_K": 2.46, "heat_carriers": {"median_free_path_nm": 3.8, "median_speed_km_per_s": 2.5, "median_lifetime_ps": 1.6, "percent_of_heat_capacity_that_carries_half_the_heat": 2.0}, "frequency_below_which_heat_is_carried_cm-1": {"50%": 75, "90%": 405}, "percent_of_heat_by_frequency_cm-1": {"0 to 100": 64, "100 to 200": 17, "200 to 300": 5, "300 to 400": 4, "400 to 500": 2, "500 to 600": 4, "over 600": 4}, "percent_of_heat_by_branch": {"1": 15, "2": 17, "3": 3, "4": 0, "5": 0, "6": 0, "7 to 54": 64}, "modes_that_carry_the_most_heat": [{"branch": 2, "at": "q = (1/7, 0, 0)", "equivalent_wavevectors": 6, "frequency_cm-1": 26, "speed_km_per_s": 2.9, "lifetime_ps": 22, "percent_of_heat": 7.2}, {"branch": 1, "at": "q = (1/7, 0, 0)", "equivalent_wavevectors": 6, "frequency_cm-1": 24, "speed_km_per_s": 2.9, "lifetime_ps": 13, "percent_of_heat": 4.3}, {"branch": 2, "at": "q = (1/7, 0, 1/3)", "equivalent_wavevectors": 6, "frequency_cm-1": 31, "speed_km_per_s": 2.6, "lifetime_ps": 13, "percent_of_heat": 2.8}, {"branch": 1, "at": "q = (1/7, 0, 1/3)", "equivalent_wavevectors": 6, "frequency_cm-1": 30, "speed_km_per_s": 2.5, "lifetime_ps": 14, "percent_of_heat": 2.8}, {"branch": 1, "at": "q = (0, 1/7, 1/3)", "equivalent_wavevectors": 6, "frequency_cm-1": 31, "speed_km_per_s": 2.3, "lifetime_ps": 13, "percent_of_heat": 2.4}, {"branch": 2, "at": "q = (0, 0, 1/3)", "equivalent_wavevectors": 2, "frequency_cm-1": 20, "speed_km_per_s": 3.0, "lifetime_ps": 23, "percent_of_heat": 2.3}, {"branch": 1, "at": "q = (0, 0, 1/3)", "equivalent_wavevectors": 2, "frequency_cm-1": 20, "speed_km_per_s": 3.0, "lifetime_ps": 23, "percent_of_heat": 2.3}, {"branch": 2, "at": "q = (0, 1/7, 1/3)", "equivalent_wavevectors": 6, "frequency_cm-1": 32, "speed_km_per_s": 2.3, "lifetime_ps": 12, "percent_of_heat": 2.1}], "heat_capacity_weighted_anharmonic_linewidth_percent_of_frequency": 5.6, "cubic_forces_at_classical_thermal_displacements_percent_of_harmonic": 22, "four_phonon_percent_of_heat_carrying_phonons_scattering": 20, "tunnelling_percent_of_conductivity": 36}, "ground_state": {"method": "r²SCAN", "program": "dft", "energy_above_hull_meV_per_atom": 0, "magnetic_order": "none"}, "notes_on_the_results": {"notes": ["The conductivity would be 24% higher without four-phonon scattering, and unchanged in the relaxation-time approximation.", "Our own correction for the longest sound waves, which phono3py's mesh samples poorly, gives 7% of the conductivity.", "The grains' walls are taken to scatter every phonon. The conductivity in grains includes 0.54 W/(m K) of tunnelling, which was calculated again with the walls' scattering added to the modes' widths. The values by axis within one grain include tunnelling.", "Tunnelling isn't calculated again for the mean values without four-phonon scattering and with one isotope of each element, but is held at 0.54 W/(m K).", "By the fitted force constants, the lowest optical mode at Γ is 57 cm⁻¹, moving the atoms mostly perpendicular to c, with 100% of its kinetic energy on Cs; and the lowest mode of the waves that double the cell, at q = (0, 1/2, 1), is 38 cm⁻¹, with 44% of its kinetic energy on Cs, 30% on Te (17% on Te2 and 13% on Te1) and 26% on O (13% on O2 and 13% on O1). Under 40 cm⁻¹ the fit can be off by tens of cm⁻¹, and can hide a weak instability. A mode can be low because its atoms are heavy, so these shares needn't show which atom is held most loosely.", "At 600 K its phonons are strongly damped. Heat then also shifts their frequencies, which is left out, and can change the value by a third or more.", "A separate calculation of its harmonic spectrum, by frozen waves, found no imaginary mode at its own wavevectors.", "The remaining notes are on the crystal's structure and ground state.", "At its size, the gap in r²SCAN is typically 20 to 40% too narrow, by our tests, and can be under half the real one."]}, "run_times": {"this_property": ["Drawing of randomly displaced supercells: 2 s on 4 vCPUs (AMD EPYC).", "r²SCAN single point, 82 runs: from 7 s (54 atoms, 9 k-points) to 35 s (90 atoms, 9 k-points) on 16 vCPUs, summing to 25 min.", "r²SCAN DFPT permittivity and Born charges with their ground state (18 atoms, 108 k-points, further k-points of its own for the field's response): 42 s on 16 vCPUs (AMD EPYC).", "phono3py and FourPhonon, phonon Boltzmann transport with three-phonon scattering and randomly sampled four-phonon processes, after a fit of force constants to given forces (18 atoms, 441 three-phonon q-points): 5.3 min on 16 vCPUs (AMD EPYC).", "Together these used 8.3 vCPU-hours."]}}